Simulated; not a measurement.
{"fragment": "PF2", "formula": "PF2", "face": "CsCl-type RuSi(110)", "about": "Part of a network of reactions for the thermal atomic layer deposition of RuSi on itself. The slab was cut from the crystal at rev-vdW-DF2's lattice (a = 2.931 Å), and is 6.3 Å thick, with its lowest 50% of atoms held and Ru and Si outermost. In rev-vdW-DF2 it had the lowest surface energy of 8 endings of 5 low-index faces that aren't polar, each in its smallest cell, at chemical potentials midway between those of the film's equilibria with its two neighbouring solids. In rev-vdW-DF2's tests of this slab with Cl, CO and an adatom, a finer k-mesh than the energies' moved an energy of adsorption by up to 0.03 eV (1.5%), a wider cell (where the site was the same) by 0.02 eV (1.1%), and more held layers by 0.04 eV (2.2%), where the percentages are of those energies' mean size. The film is taken to be this form of the crystal, though it may grow in another, or be amorphous.", "method": "Plane-wave PAW DFT. rev-vdW-DF2 made the structures and vibrations, from starts that learned potentials proposed, and r²SCAN+rVV10, optB88-vdW and RPBE are single points on those structures. optB88-vdW is close kin to rev-vdW-DF2, so their agreement shows little, and RPBE has no dispersion, so it binds large fragments too weakly. A star marks what is adsorbed. Each fragment is alone in its cell on a clean face, where a film that grows is crowded and rough. Energies are electronic, with no zero-point energy unless they say so. The slab is Ru32Si32, with its lowest 32 atoms held, in a cell of 0.97 nm² by 22.5 Å, with a dipole correction. Its k-mesh is 2×2 shifted for structures and 3×3 for energies, which are extrapolated from a Gaussian smearing of 0.2 eV. Each energy had a search for lower electronic states. rev-vdW-DF2's also tested for a magnet, and the other methods have spin only where it found one. Free molecules and solids were relaxed in rev-vdW-DF2 too, in cells and meshes of their own, and each method has one cutoff for them and the slab. Atoms count as bonded within 1.22 times the sum of their covalent radii plus 0.1 Å, and hollows of different stacking aren't told apart. Wavenumbers are with the slab held still, so by the reduced mass the stretch of a bond to one of its atoms is too low, by up to about half where that atom is much the lighter.", "search": "The learned potential PET-MAD relaxed 112 starts, which were made by docking it at random sites. It then tried 64 changes to the lowest. Another learned potential relaxed 144 more starts. DFT relaxed 2 of the proposed structures.", "known_errors": ["Against 9 binding energies of H, O and small molecules on Ru, Rh and Ir, derived from measurements, the mean absolute error was 0.33 eV (29% of the mean size) in rev-vdW-DF2, 0.49 (43%) in r²SCAN+rVV10, 0.33 (29%) in optB88-vdW and 0.29 (25%) in RPBE. In rev-vdW-DF2, all of them were too strong. RPBE's error is mostly that of NH₃ and two alkanes, which it binds too weakly or not at all. In rev-vdW-DF2, 7 differences between them of over 0.2 eV (0.61 on average) were 25% off, and 100% had the right sign. So rev-vdW-DF2 missed our pass mark (0.2 eV and 25%, with differences under 50% off and 85% right in sign). Trends between faces are barely tested. No measured case had a halogen, a precursor or a large ligand, or was on Mo or a compound.", "A random 75 early fragments were searched again, about three times as hard and from another seed. In rev-vdW-DF2 that found a state over 0.1 eV lower (3% of a mean formation energy) in 6 of them, by at most 0.8 eV. The larger ones among them had had about 50 to 65 starts on PET-MAD, where later ones have 112."], "first_starts_that_became_something_else_on_PET-MAD": {"PF* + F*": 15, "2 F* + P*": 1}, "formation_energy_eV": {"reaction": "2 HF(g) + PH3(g) → PF2* + 2.5 H2(g)", "rev-vdW-DF2": -2.14, "r²SCAN+rVV10": -2.28, "optB88-vdW": -2.15, "RPBE": -1.33, "range": "0.95 eV, 48% of their mean size (0.14 eV without RPBE)", "signs": "agree"}, "in_rev-vdW-DF2": {"bonded": "P to 2 Ru", "bonds_to_the_slab_Å": {"P2–Ru(s)": [2.29, 2.29]}, "own_bonds_Å": {"F1–P2": 1.6, "P2–F3": 1.6}, "bader_charge_e": -0.13, "bader_charges_e": {"F1": -0.8, "P2": 1.46, "F3": -0.8}, "work_function_eV": {"clean": 5.14, "with_it": 5.39}, "d_band_centre_of_the_bonded_atoms_when_clean_eV": -1.33, "largest_move_of_a_slab_atom_Å": 0.17, "wavenumbers_cm-1": "68 113 123 193 223 307 402 763 791", "poses_and_their_eV_above_it_on_the_structures_mesh": [["P to 2 Ru", 0.0], ["P to 1 Ru and 1 Si", 0.78]], "structure_Å": "F1 0.00 0.00 2.86; P2 0.96 -0.68 1.77; F3 1.93 -1.36 2.86; Ru(s) 0.14 -1.85 -0.02; Ru(s) 1.79 0.48 -0.02"}, "run_times": ["a search for a fragment's poses with the learned potential PET-MAD (67 atoms): 263 s on 16 vCPUs (Intel Xeon).", "relaxations with a learned potential, and not DFT (67 atoms): 20 s on one shared H100.", "rev-vdW-DF2 relaxation of a slab, 3 runs (64 to 67 atoms): 22 to 127 s each on 16 vCPUs (AMD EPYC, Intel Xeon).", "rev-vdW-DF2 single point on a slab, with a search for lower electronic states, 3 runs (64 to 67 atoms): 13 to 535 s each on 16 vCPUs (AMD EPYC, Intel Xeon).", "r²SCAN+rVV10 single point on a slab, with a search for lower electronic states, 2 runs (64 to 67 atoms): 57 to 189 s each on 16 vCPUs (AMD EPYC, Intel Xeon).", "optB88-vdW single point on a slab, with a search for lower electronic states, 2 runs (64 to 67 atoms): 25 to 75 s each on 16 vCPUs (AMD EPYC, Intel Xeon).", "RPBE single point on a slab, with a search for lower electronic states, 2 runs (64 to 67 atoms): 15 to 45 s each on 16 vCPUs (AMD EPYC, Intel Xeon).", "rev-vdW-DF2 force constants of an adsorbate by finite differences in the DFT code (67 atoms): 175 s on 16 vCPUs (Intel Xeon)."]}